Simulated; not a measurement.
{"formula": "Mg4RhAgAu2", "space_group": "R-3m", "property": "relaxed structure and formation energy", "method": {"name": "r²SCAN", "program": "dft", "known_error": "On alloys and other crystals with few anions or none in our tests, it missed measured formation enthalpies by 0.05 eV per atom and volumes by 1.5% on average. Its competing phases and elements may have used any of our builds. Put on one zero, their energies agreed within 0.13 meV per atom in nine of ten, but about one magnetic run in fifty ended in another state."}, "notes": ["A learned potential took the relaxation's first steps, and DFT finished it. No distortion of lower symmetry was looked for, except any that an order of spins or orbitals brings, so the crystal may be unstable against one.", "The values with spin–orbit coupling rest on a further run, with no atom moved. All the others leave it out.", "The hull is built from a list of measured and predicted phases of these elements, in the same method. Most of those were relaxed by a learned potential and then loosely by DFT, which in a few left the potential's cell as it was.", "In our tests the cohesive energies of 22 transition metals missed by 0.4 eV per atom on average, and a compound carries its elements' errors in proportion.", "The states at the Fermi level are averaged over about 0.1 eV.", "A label such as Mg1 counts that element's sites, in the structure's order.", "The formation energy is relative to hcp Mg, fcc Rh, fcc Ag and fcc Au.", "Our list of phases has no other structure of this formula, so none was compared."], "values": {"formation_energy_eV_per_atom": -0.492, "energy_above_hull_meV_per_atom": 20, "cohesive_energy_eV_per_atom": 3.24, "band_gap_eV": 0.0, "states_at_fermi_level_per_eV_per_atom": 0.33, "unenhanced_sommerfeld_coefficient_mJ_per_K2_per_mol_of_atoms": 0.79, "density_g_per_cm3": 8.7, "volume_Å3_per_atom": 16.75, "magnetic_order": "none", "formation_energy_with_spin_orbit_eV_per_atom": -0.5, "band_gap_with_spin_orbit_eV": 0.0, "states_at_fermi_level_with_spin_orbit_per_eV_per_atom": 0.34, "dimensions_of_bonding": 3, "is_polar": false, "nearest_neighbours_Å": {"Mg–Au": 2.73, "Mg–Rh": 2.73, "Mg–Ag": 2.81}, "neighbours": {"Mg1": "1 Rh at 2.73 Å, 4 Au (3 at 2.76 and 1 at 2.91 Å), 3 Ag at 2.81 Å and 3 Mg at 3.22 Å", "Mg2": "4 Au (1 at 2.73 and 3 at 2.81 Å), 3 Rh at 2.76 Å, 1 Ag at 2.89 Å and 6 Mg (3 at 3.14 and 3 at 3.22 Å)", "Rh": "8 Mg (2 at 2.73 and 6 at 2.76 Å) and 6 Au at 3.22 Å", "Ag": "8 Mg (6 at 2.81 and 2 at 2.89 Å) and 6 Au at 3.23 Å", "Au": "8 Mg at 2.73 to 2.91 Å, 3 Rh at 3.22 Å and 3 Ag at 3.23 Å"}, "lowest_mixture_of_other_formulas": [{"formula": "Mg2AgAu", "space_group": "Fm-3m", "share_of_atoms": 0.5, "formation_energy_eV_per_atom": -0.433, "structure_is_from": "the Materials Project"}, {"formula": "Mg2RhAu", "space_group": "P4/mmm", "share_of_atoms": 0.5, "formation_energy_eV_per_atom": -0.59, "structure_is_from": "OQMD"}], "energy_above_that_mixture_meV_per_atom": 20}, "structure": {"cell": {"a": 4.542, "c": 22.502}, "sites": [["Mg", "6c", 0, 0, 0.1213], ["Mg", "6c", 0, 0, 0.3716], ["Rh", "3a", 0, 0, 0], ["Ag", "3b", 0, 0, 0.5], ["Au", "6c", 0, 0, 0.2505]], "relaxed_in": "r²SCAN", "before_relaxation": {"source": "a calculated one from the Alexandria database", "space_group": "R-3m", "cell": {"a": 4.59, "c": 22.705}, "sites": [["Mg", "6c", 0, 0, 0.1213], ["Mg", "6c", 0, 0, 0.3718], ["Rh", "3a", 0, 0, 0], ["Ag", "3b", 0, 0, 0.5], ["Au", "6c", 0, 0, 0.2503]]}}, "notes_on_the_results": {"notes": ["No lower state came from starting with parallel or opposed spins."]}, "run_times": {"relaxation_and_ground_state": ["The learned potential PET-MAD, first guess at the structure, which DFT may not use (8 atoms): 10 s on 4 vCPUs (Intel Xeon).", "r²SCAN single point, 7 runs: from 9 s (8 atoms, 256 k-points, light settings) to 31 s (16 atoms, 128 k-points, spin-polarised, light settings) on 4 vCPUs (Intel Xeon), summing to 2.0 min.", "r²SCAN single point, 2 runs (16 atoms, 128 k-points, spin-polarised, light settings): 13 to 20 s each on 16 vCPUs (Intel Xeon).", "r²SCAN relaxation (8 atoms, 256 k-points, 5 steps): 20 s on 4 vCPUs (Intel Xeon).", "r²SCAN relaxation (8 atoms, 864 k-points, 4 steps): 9 s on 16 vCPUs (Intel Xeon).", "r²SCAN single point with band energies (8 atoms, 392 k-points, bands at 180 k-points): 13 s on 16 vCPUs (Intel Xeon).", "r²SCAN single point with density of states (8 atoms, 196 k-points, 1,568-point k-mesh for the density of states): 21 s on 4 vCPUs (Intel Xeon).", "r²SCAN+SOC single point with density of states (8 atoms, 196 k-points, 1,568-point k-mesh for the density of states): 23 s on 16 vCPUs (Intel Xeon).", "Together these used 32 vCPU-minutes."]}}